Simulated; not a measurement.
{"material": "amorphous SiO₂/largely crystalline HfO₂ with an oxide layer of 75% Nb and 25% Ta", "family": "dipole layers between amorphous silica and largely crystalline hafnia", "design": {"dopant": "Ta", "codopant": "Nb", "share": 75}, "added_cations_1e14_per_cm2": {"Nb": 5.44, "Ta": 1.81}, "method": "Learned potentials made this structure. NEP89 quenched the two films, and PET-MAD relaxed them, and then, with every mass set to 25 u, melted the middle of the stack at 5000 K, held it at 3200 K for 4.5 ps, cooled it to 1400 K in 9 ps and then to 100 K, and relaxed it. r²SCAN at 500 eV (PAW, Γ point, dipole correction) then relaxed it for up to 12 steps, towards 0.12 eV/Å. Atoms tagged 0 stayed where the potentials put them, and those tagged 2 moved as one body. The undoped stacks' and crystalline oxides' values were calculated beforehand in the DFT code, with the same PAW files. A threshold shift is the vacuum step of a blank, which is the same stack with a layer of HfO₂, less this stack's.", "check_against_measurements": "This method missed its check: for six elements, differences between mean shifts were 0.32 V off, where 0.25 was allowed and predicting no change gives 0.44. That supports a large change's direction, and not its size. The other quantities are unchecked. No measured shift was compared for Nb.", "limits": "There is no silicon channel, gate metal or fixed charge, and the layer was put at the interface by hand. The potentials have no explicit long-range electrostatics. PET-MAD's energies favour large dipoles more than r²SCAN's do, so it probably exaggerates differences between layers. The slab's free faces can set its gap. The melt's height is fixed by an assumed volume for each oxide, which the added thickness mostly repeats.", "note": "This is one small glass. Its step scatters from glass to glass by 0.6 to 1.2 V, depending on the layer, so only the mean of many is a prediction. A state's shares are as the DFT code divides it among the atoms, and another division would give other shares.", "zero_of_the_shifts": "The blank only adds HfO₂ to HfO₂, which should shift nothing, yet its vacuum step lies 0.26 ± 0.05 V from that of the stack with no layer, for an unknown cause. So the zero of these shifts is unsure by about that much, and those from the blank were mostly more negative than the measured ones.", "threshold_shift_of_all_cells_V": {"mean": -0.292, "standard_error": 0.065, "cells": 128, "mean_from_the_stack_with_no_layer": -0.027}, "r2SCAN": {"vacuum_step_hafnia_less_silica_eV": -1.246, "slab_gap_eV": 3.362, "highest_filled_state_shares": {"Si": 0.0, "O": 0.95, "Hf": 0.05, "Nb": 0.0, "Ta": 0.0}, "lowest_empty_state_shares": {"Si": 0.01, "O": 0.32, "Hf": 0.02, "Nb": 0.64, "Ta": 0.02}, "threshold_shift_V": -0.775, "largest_force_left_eV_per_angstrom": 0.044, "dopants": {"Nb": {"effective_coordination_number": 4.88, "oxygen_bond_angstrom": 1.931, "share_of_its_oxygens_on_Si": 0.12, "share_of_its_oxygens_on_Hf": 0.56}, "Ta": {"effective_coordination_number": 4.53, "oxygen_bond_angstrom": 1.915, "share_of_its_oxygens_on_Si": 0.12, "share_of_its_oxygens_on_Hf": 0.5}}, "Si_O_Si_bridges": 46, "oxygens_on_one_Si": 4, "O_O_bonds": 0}, "structure_from_the_learned_potentials": {"cell_angstrom": [10.5, 10.5, 30.0], "elements": "Si O O Si O O Si O O O O O O O O O O O Si Si O Si O O O O Si Si O O Si O O Si Si O Si O Si Si O O O O Si Si O O O O O O O Si Si O O O Si Si Si O O Si O O O Si O O O Si O Hf Hf O Hf O O O Hf O O Hf O O O O O O Hf Hf Hf O O O O Hf O Hf Hf O O Hf Hf O O Hf O Hf Hf O Hf O Hf O Hf O O O O O Hf O O Hf O O O Hf O O O O O O O O O O O Hf O Hf O O Nb O Nb O O O O Ta O Nb Ta O O O O O O Nb O Nb O O Nb O O O", "tags": "1101100101110010011011110110010001000101000001111001001000110110100010101112221221122122211212112222111212211222211211112211221211212112212211121111111111111111111111111111", "positions_angstrom": [[4.114, 10.032, 11.588], [3.576, 6.812, 9.813], [6.627, 9.704, 5.529], [9.87, 0.888, 11.264], [7.736, 6.557, 12.257], [6.718, 4.893, 7.723], [4.509, 2.993, 8.436], [5.9, 2.891, 9.253], [7.6, 8.615, 7.821], [0.479, 1.067, 12.447], [5.202, 6.021, 11.719], [7.133, 9.584, 10.321], [5.556, 5.339, 5.385], [1.045, 4.351, 6.046], [3.949, 9.85, 9.998], [8.348, 3.036, 8.386], [1.243, 9.675, 5.66], [7.317, 4.731, 10.361], [0.994, 6.198, 11.298], [0.204, 8.68, 6.436], [4.082, 8.433, 11.994], [7.015, 10.244, 11.793], [3.1, 10.399, 17.275], [0.948, 7.56, 10.36], [4.457, 6.346, 7.505], [8.36, 0.674, 11.888], [3.846, 6.904, 11.41], [7.862, 9.688, 6.606], [9.864, 2.401, 6.349], [0.77, 4.786, 10.472], [4.021, 10.445, 8.545], [7.293, 3.114, 5.938], [2.915, 6.08, 5.412], [0.774, 3.212, 10.001], [3.371, 5.82, 8.568], [4.822, 3.277, 6.856], [7.117, 3.914, 8.966], [10.333, 10.093, 10.364], [1.555, 5.878, 6.302], [6.72, 6.078, 11.089], [3.652, 4.265, 8.985], [3.831, 10.454, 5.425], [1.917, 5.953, 7.883], [3.85, 1.557, 8.635], [6.113, 4.17, 6.384], [1.953, 1.757, 12.209], [6.58, 7.135, 9.859], [10.344, 6.262, 12.422], [5.502, 0.372, 11.827], [1.891, 1.73, 6.278], [5.171, 9.845, 7.564], [2.007, 2.419, 10.722], [8.015, 0.734, 7.094], [0.844, 2.901, 6.782], [8.997, 6.432, 13.301], [9.223, 9.119, 5.928], [2.683, 10.059, 7.71], [0.941, 3.118, 8.396], [10.469, 8.635, 9.62], [7.556, 8.323, 9.402], [2.395, 0.167, 6.223], [1.855, 3.882, 16.876], [5.985, 7.527, 15.719], [8.362, 2.306, 6.915], [2.985, 0.481, 12.277], [4.749, 7.971, 5.506], [0.517, 7.113, 6.044], [4.431, 6.442, 5.891], [9.053, 7.874, 9.779], [0.293, 8.938, 8.043], [9.964, 2.31, 10.447], [5.069, 9.499, 5.965], [8.184, 9.018, 19.094], [6.629, 1.856, 20.426], [9.14, 3.618, 19.14], [3.788, 9.032, 22.795], [4.906, 7.283, 23.084], [6.271, 0.28, 24.556], [7.946, 5.618, 18.87], [3.787, 5.537, 22.796], [4.904, 0.282, 23.081], [7.656, 2.177, 15.795], [1.439, 5.423, 15.079], [7.569, 9.026, 24.185], [3.788, 2.034, 22.794], [2.432, 7.164, 20.611], [9.039, 5.529, 22.796], [6.315, 2.026, 22.598], [8.714, 0.276, 24.607], [5.868, 7.656, 18.509], [7.337, 0.537, 16.986], [2.321, 9.03, 24.189], [1.271, 5.504, 20.51], [3.464, 3.784, 24.608], [9.362, 4.063, 17.176], [5.109, 3.856, 20.995], [8.713, 3.775, 24.605], [4.903, 3.785, 23.082], [8.718, 7.278, 24.613], [7.566, 2.026, 24.182], [4.034, 0.464, 19.035], [10.374, 7.077, 20.979], [2.804, 2.245, 18.952], [2.318, 2.033, 24.184], [1.653, 9.073, 20.553], [1.022, 3.783, 24.558], [9.04, 9.026, 22.795], [9.23, 7.302, 19.327], [2.501, 3.78, 20.895], [10.158, 7.278, 23.087], [10.154, 3.778, 23.082], [1.069, 9.021, 22.604], [7.569, 5.527, 24.185], [0.077, 0.294, 20.992], [6.546, 9.054, 20.301], [3.47, 7.285, 24.615], [1.355, 2.048, 20.5], [3.977, 9.389, 14.607], [7.994, 1.83, 18.694], [0.316, 7.352, 16.584], [6.317, 9.024, 22.6], [6.276, 7.278, 24.558], [3.918, 7.055, 19.122], [10.468, 2.009, 19.049], [6.272, 3.781, 24.556], [2.318, 5.533, 24.188], [2.545, 0.403, 20.563], [1.065, 2.026, 22.6], [6.893, 4.89, 16.33], [9.409, 0.159, 19.322], [6.316, 5.528, 22.6], [0.214, 5.743, 18.724], [1.066, 5.527, 22.602], [7.625, 3.687, 20.52], [5.7, 0.289, 15.793], [3.464, 0.284, 24.606], [9.038, 2.025, 22.792], [10.382, 3.869, 20.828], [1.027, 7.277, 24.563], [1.023, 0.282, 24.557], [5.199, 0.282, 20.905], [6.564, 5.575, 20.479], [5.143, 7.192, 20.899], [10.154, 0.277, 23.082], [7.817, 0.257, 20.748], [8.673, 5.132, 14.213], [2.587, 10.345, 15.552], [5.204, 5.253, 18.869], [1.531, 5.83, 17.02], [0.802, 9.64, 15.344], [2.985, 6.941, 17.194], [10.227, 3.075, 14.899], [7.693, 7.28, 20.742], [6.793, 6.583, 17.196], [2.156, 3.009, 13.226], [1.462, 3.497, 15.001], [5.952, 9.222, 14.821], [6.024, 10.389, 18.543], [2.702, 5.254, 18.943], [2.366, 1.622, 15.288], [6.832, 9.278, 13.116], [5.212, 2.312, 18.987], [2.473, 6.257, 12.017], [8.412, 3.846, 15.652], [0.238, 8.961, 19.161], [3.917, 3.744, 19.491], [9.222, 7.739, 14.285], [7.756, 9.493, 15.624], [9.704, 8.702, 15.9], [3.488, 8.995, 19.371], [9.331, 10.321, 17.2], [8.427, 7.408, 17.101]]}, "structure_after_r2SCAN": {"cell_angstrom": [10.5, 10.5, 30.0], "elements": "Si O O Si O O Si O O O O O O O O O O O Si Si O Si O O O O Si Si O O Si O O Si Si O Si O Si Si O O O O Si Si O O O O O O O Si Si O O O Si Si Si O O Si O O O Si O O O Si O Hf Hf O Hf O O O Hf O O Hf O O O O O O Hf Hf Hf O O O O Hf O Hf Hf O O Hf Hf O O Hf O Hf Hf O Hf O Hf O Hf O O O O O Hf O O Hf O O O Hf O O O O O O O O O O O Hf O Hf O O Nb O Nb O O O O Ta O Nb Ta O O O O O O Nb O Nb O O Nb O O O", "tags": "1101100101110010011011110110010001000101000001111001001000110110100010101112221221122122211212112222111212211222211211112211221211212112212211121111111111111111111111111111", "positions_angstrom": [[4.267, 9.911, 11.57], [3.618, 6.785, 9.818], [6.627, 9.704, 5.529], [9.97, 0.816, 11.278], [7.79, 6.359, 12.357], [6.718, 4.893, 7.723], [4.509, 2.993, 8.436], [5.894, 2.904, 9.262], [7.6, 8.615, 7.821], [0.615, 0.956, 12.428], [5.258, 5.904, 11.71], [7.28, 9.584, 10.294], [5.556, 5.339, 5.385], [1.045, 4.351, 6.046], [4.061, 9.821, 9.982], [8.348, 3.036, 8.386], [1.243, 9.675, 5.66], [7.382, 4.702, 10.353], [1.103, 6.109, 11.238], [0.204, 8.68, 6.436], [4.226, 8.326, 11.949], [7.166, 10.148, 11.804], [3.443, 9.95, 17.189], [1.009, 7.487, 10.325], [4.457, 6.346, 7.505], [8.476, 0.618, 11.934], [3.928, 6.814, 11.404], [7.862, 9.688, 6.606], [9.864, 2.401, 6.349], [0.975, 4.686, 10.435], [4.021, 10.445, 8.545], [7.293, 3.114, 5.938], [2.915, 6.08, 5.412], [0.871, 3.118, 9.999], [3.371, 5.82, 8.568], [4.822, 3.277, 6.856], [7.117, 3.914, 8.966], [10.386, 10.01, 10.376], [1.555, 5.878, 6.302], [6.788, 6.01, 11.13], [3.652, 4.265, 8.985], [3.831, 10.454, 5.425], [1.917, 5.953, 7.883], [3.85, 1.557, 8.635], [6.113, 4.17, 6.384], [2.104, 1.575, 12.14], [6.649, 7.13, 9.954], [10.398, 6.05, 12.276], [5.643, 0.237, 11.88], [1.891, 1.73, 6.278], [5.171, 9.845, 7.564], [2.094, 2.256, 10.662], [8.015, 0.734, 7.094], [0.844, 2.901, 6.782], [9.135, 6.085, 13.259], [9.223, 9.119, 5.928], [2.683, 10.059, 7.71], [0.941, 3.118, 8.396], [10.517, 8.568, 9.612], [7.618, 8.287, 9.397], [2.395, 0.167, 6.223], [2.289, 3.452, 16.797], [6.389, 7.093, 15.65], [8.362, 2.306, 6.915], [3.099, 0.291, 12.256], [4.749, 7.971, 5.506], [0.517, 7.113, 6.044], [4.431, 6.442, 5.891], [9.11, 7.786, 9.734], [0.293, 8.938, 8.043], [10.049, 2.248, 10.474], [5.069, 9.499, 5.965], [8.72, 8.469, 19.028], [7.142, 1.304, 20.3], [9.661, 3.075, 19.009], [4.355, 8.459, 22.676], [5.473, 6.71, 22.964], [6.838, -0.292, 24.437], [8.46, 5.099, 18.752], [4.354, 4.964, 22.676], [5.47, -0.291, 22.962], [8.05, 1.714, 15.662], [1.762, 5.018, 15.032], [8.136, 8.453, 24.065], [4.355, 1.462, 22.674], [2.969, 6.627, 20.521], [9.606, 4.956, 22.676], [6.882, 1.454, 22.478], [9.28, -0.297, 24.487], [6.37, 7.166, 18.453], [7.786, 0.106, 16.904], [2.888, 8.458, 24.069], [1.809, 4.956, 20.406], [4.031, 3.211, 24.488], [9.763, 3.566, 17.045], [5.669, 3.268, 20.867], [9.28, 3.202, 24.486], [5.47, 3.212, 22.962], [9.285, 6.705, 24.493], [8.133, 1.453, 24.063], [4.533, -0.074, 18.897], [10.918, 6.518, 20.855], [3.313, 1.728, 18.824], [2.885, 1.46, 24.064], [2.184, 8.539, 20.433], [1.589, 3.21, 24.438], [9.607, 8.453, 22.676], [9.748, 6.754, 19.222], [3.061, 3.22, 20.803], [10.724, 6.705, 22.968], [10.72, 3.205, 22.963], [1.636, 8.448, 22.485], [8.135, 4.954, 24.065], [0.64, -0.264, 20.871], [7.083, 8.505, 20.211], [4.037, 6.712, 24.495], [1.888, 1.504, 20.373], [4.352, 9.011, 14.553], [8.508, 1.305, 18.582], [0.752, 6.949, 16.584], [6.884, 8.451, 22.481], [6.843, 6.705, 24.438], [4.433, 6.522, 19.051], [10.986, 1.458, 18.929], [6.839, 3.208, 24.436], [2.885, 4.96, 24.068], [3.095, -0.131, 20.44], [1.632, 1.453, 22.48], [7.303, 4.417, 16.24], [9.929, -0.387, 19.229], [6.883, 4.955, 22.48], [0.722, 5.2, 18.615], [1.633, 4.954, 22.482], [8.171, 3.137, 20.39], [6.066, -0.156, 15.836], [4.031, -0.289, 24.487], [9.605, 1.452, 22.672], [10.942, 3.314, 20.692], [1.594, 6.704, 24.444], [1.589, -0.29, 24.438], [5.733, -0.278, 20.792], [7.113, 5.021, 20.36], [5.68, 6.63, 20.798], [10.721, -0.296, 22.963], [8.362, -0.265, 20.646], [8.924, 4.695, 14.056], [2.938, 9.935, 15.461], [5.73, 4.729, 18.763], [1.987, 5.384, 16.948], [1.197, 9.179, 15.197], [3.48, 6.432, 17.113], [10.588, 2.667, 14.771], [8.236, 6.717, 20.649], [7.223, 6.114, 17.088], [2.487, 2.779, 13.15], [1.822, 3.092, 14.938], [6.321, 8.83, 14.799], [6.554, 9.875, 18.476], [3.228, 4.717, 18.859], [2.698, 1.213, 15.174], [7.078, 9.087, 13.048], [5.73, 1.773, 18.842], [2.543, 6.214, 12.02], [8.792, 3.388, 15.518], [0.77, 8.427, 19.05], [4.443, 3.202, 19.388], [9.501, 7.3, 14.296], [8.147, 9.085, 15.543], [10.119, 8.251, 15.847], [3.991, 8.46, 19.222], [9.78, 9.815, 17.116], [8.841, 6.945, 16.998]]}, "run_times": ["melt and quench of 2 cells with the learned potential PET-MAD, 64 runs (172 atoms): 2,526 to 6,703 s each on 4 vCPUs (AMD EPYC, Intel Xeon).", "r²SCAN relaxation, 128 runs (172 atoms): 105 to 1,336 s each on 16 vCPUs (AMD EPYC, Intel Xeon).", "HSE06 single point, 4 runs (172 atoms): 536 to 884 s each on 16 vCPUs (AMD EPYC)."]}